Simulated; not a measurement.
{"formula": "Na4LiCuF8", "space_group": "Cmmm", "property": "effective masses", "method": {"name": "r²SCAN without spin–orbit coupling or phonons, as the bare bands' conductivity masses, averaged over each edge's carriers at 300 K", "program": "The DFT code and BoltzTraP2 26.3.1"}, "notes": ["A carrier's mass is the harmonic mean over directions.", "The distance to the next band is the least at one k-point, among the states within 0.1 eV of the edge.", "The moments are held in their order, which a real crystal may have lost at 300 K. Another order, even of nearly the same energy, can halve or double a heavy mass.", "Values are capped at 50 mₑ. A heavier mass is only rough, and the interpolation's noise can make it far too light.", "The remaining notes are on the crystal's structure and ground state.", "r²SCAN can choose the wrong magnetic order, or give one to a crystal that really has none."], "caution": "Some of these results are doubtful; see the notes after them.", "values": {"electron_mass_mₑ": "over 50", "electron_masses_by_direction_mₑ": {"along b": 38, "along a": 43, "along c": "over 50"}, "electron_density_of_states_mass_mₑ": 15, "effective_density_of_conduction_states_at_300_K_per_cm3": 1.5e+21, "distance_to_the_next_conduction_band_of_its_spin_eV": 0.12, "hole_mass_mₑ": "over 50", "hole_masses_by_direction_mₑ": {"along a": 28, "along b": "over 50", "along c": "over 50"}, "hole_density_of_states_mass_mₑ": 22, "effective_density_of_valence_states_at_300_K_per_cm3": 2.5e+21, "distance_to_the_next_valence_band_of_its_spin_eV": 0.19}, "structure": {"cell": {"a": 6.522, "b": 8.953, "c": 6.294}, "sites": [["Na", "8m", 0.25, 0.25, 0.2401], ["Li", "2a", 0, 0, 0], ["Cu", "2d", 0, 0, 0.5], ["F", "4i", 0, 0.2137, 0], ["F", "4j", 0, 0.2129, 0.5], ["F", "8o", 0.1987, 0, 0.2806]], "relaxed_in": "r²SCAN", "starting_structure": "a calculated one, made by putting other elements into a structure from the Materials Project or the Crystallography Open Database and relaxing it with the learned potential PET-OMat"}, "ground_state": {"method": "r²SCAN", "program": "dft", "energy_above_hull_meV_per_atom": 36, "magnetic_order": "antiferromagnetic", "kind_of_order_is_decided_in_this_method": false}, "notes_on_the_results": {"notes": ["Electrons: 38.4 mₑ along b, 42.9 along a and over 100000 along c, with a harmonic mean of 61. Their density-of-states mass, with all bands and valleys, is 15.0 mₑ. At the edge's own wavevector, the next band of its spin lies 0.22 eV higher. Among the states within 0.1 eV of the edge, that vertical distance falls to about 0.12 eV.", "Holes: 28.3 mₑ along a, 870 along b and 23000 along c, with a harmonic mean of 82. Their density-of-states mass, with all bands and valleys, is 21.7 mₑ. At the edge's own wavevector, the next band of its spin lies 0.23 eV lower. Among the states within 0.1 eV of the edge, that vertical distance falls to about 0.19 eV.", "HSE06 puts a band edge in another valley, so the masses may differ from these.", "The gap of these bands, 2.08 eV, is well under HSE06's, 4.09, but HSE06 can overstate the gaps of such compounds, so either may be the nearer.", "The magnetic cell is twice as large as the crystal's primitive cell. That folds the bands, so the next band can be the same one, brought from another wavevector.", "The remaining notes are on the crystal's structure and ground state.", "The magnetic order is undecided, since the lowest states are too close to rank with confidence.", "Without a U, the gap in r²SCAN of a compound with moments on an open d shell can be several times too narrow."], "on_the_method": {"known_error": "We have no test on magnets or on bands as narrow as its electrons' and holes', whose masses depend strongly on the functional, and whose real carriers often hop as small polarons."}}, "run_times": {"this_property": ["r²SCAN single point with band energies, 4 runs (28 atoms, 96 k-points, spin-polarised): from 23 s (bands at 40 k-points) to 3.1 min (bands at 320 k-points) on 16 vCPUs (Intel Xeon), summing to 6.2 min.", "BoltzTraP2, band interpolation and Boltzmann transport (28 atoms, 24 bands, 40 irreducible k-points): 6 s on 4 vCPUs (Intel Xeon).", "Together these used 99 vCPU-minutes."]}}